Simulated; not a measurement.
{"formula": "Cs5HAt4", "space_group": "I4", "property": "electric field gradients and quadrupole couplings", "method": {"name": "r²SCAN+rVV10", "program": "dft", "known_error": "In our tests on 74 crystals, 83 quadrupole couplings of various elements lay typically 10% from the measured ones, and within 25% four times in five, though small ones can be far off."}, "notes": ["The gradients are for atoms at rest. Vzz is the tensor's principal value of largest size. A coupling is the size of eQVzz/h, for the isotope's tabulated quadrupole moment Q (Stone, IAEA, INDC(NDS)-0833, 2021). A site's number counts its element's sites in the structure's order.", "Spin–orbit coupling is left out, which can move the gradients at and beside At. In our tests it moved some heavy elements' by next to nothing, and Bi's in Bi₂Se₃ by over half.", "We haven't compared a gradient at At with measurement, so the known error doesn't cover it.", "Our tests had no ²H.", "The remaining notes are on the crystal's structure and ground state.", "Nearly all the compounds of At from which the hull is built are copies of like elements' compounds, so a missing competing phase is likelier than usual.", "Spin–orbit coupling, left out unless a result names it, is strong in At. In our r²SCAN tests it raised four astatides' formation energies by 0.2 eV per At atom, lowered KAtF₄'s by as much, and narrowed the astatides' gaps by up to 0.9 eV.", "The gap in r²SCAN+rVV10 is typically 20 to 30% too narrow, by our tests."], "caution": "Some of these results are doubtful; see the notes after them.", "structure": {"cell": {"a": 11.887, "c": 7.73}, "sites": [["Cs", "2a", 0, 0, 0], ["Cs", "8c", 0.0926, 0.2641, 0.4431], ["H", "2a", 0, 0, 0.405], ["At", "8c", 0.0847, 0.3062, 0.9412]], "relaxed_in": "r²SCAN+rVV10", "starting_structure": "a guess, made by putting other elements into another crystal's structure, with its cell estimated from like compounds, by learned potentials and a fit to DFT's volumes"}, "values": {"sites": {"Cs1": {"Vzz_1e21_V_per_m2": 3.36, "asymmetry": 0.0, "Vzz_axis": "along c (towards a neighbouring H)", "isotope": "133Cs", "quadrupole_coupling_size_MHz": 0.278, "highest_NQR_line_MHz": 0.06}, "Cs2": {"Vzz_1e21_V_per_m2": -0.73, "asymmetry": 0.96, "Vzz_axis": "at 31° to the line to its nearest atom, an H", "isotope": "133Cs", "quadrupole_coupling_size_MHz": 0.06, "highest_NQR_line_MHz": 0.012}, "H": {"Vzz_1e21_V_per_m2": -0.009, "asymmetry": 0.0, "isotope": "2H", "quadrupole_coupling_size_MHz": 0.0006, "highest_NQR_line_MHz": 0.0004}, "At": {"Vzz_1e21_V_per_m2": -5.18, "asymmetry": 0.69}}}, "ground_state": {"method": "r²SCAN+rVV10", "program": "dft", "energy_above_hull_meV_per_atom": 67, "magnetic_order": "none"}, "notes_on_the_results": {"notes": ["Where the asymmetry is near 1, Vzz's sign and axis say little."]}, "run_times": {"this_property": ["r²SCAN+rVV10 single point with electric field gradients (10 atoms, 96 k-points): 96 s on 4 vCPUs (Intel Xeon)."]}}